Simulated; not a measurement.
{"material": "amorphous SiO₂/largely crystalline HfO₂ with an oxide layer of 50% Ba and 50% La", "family": "dipole layers between amorphous silica and largely crystalline hafnia", "design": {"dopant": "Ba", "codopant": "La", "share": 50}, "added_cations_1e14_per_cm2": {"Ba": 3.63, "La": 3.63}, "method": "Learned potentials made this structure. NEP89 quenched the two films, and PET-MAD relaxed them, and then, with every mass set to 25 u, melted the middle of the stack at 5000 K, held it at 3200 K for 4.5 ps, cooled it to 1400 K in 9 ps and then to 100 K, and relaxed it. r²SCAN at 500 eV (PAW, Γ point, dipole correction) then relaxed it for up to 12 steps, towards 0.12 eV/Å. Atoms tagged 0 stayed where the potentials put them, and those tagged 2 moved as one body. The undoped stacks' and crystalline oxides' values were calculated beforehand in the DFT code, with the same PAW files. A threshold shift is the vacuum step of a blank, which is the same stack with a layer of HfO₂, less this stack's.", "check_against_measurements": "This method missed its check: for six elements, differences between mean shifts were 0.32 V off, where 0.25 was allowed and predicting no change gives 0.44. That supports a large change's direction, and not its size. The other quantities are unchecked. No measured shift was compared for Ba.", "limits": "There is no silicon channel, gate metal or fixed charge, and the layer was put at the interface by hand. The potentials have no explicit long-range electrostatics. PET-MAD's energies favour large dipoles more than r²SCAN's do, so it probably exaggerates differences between layers. The slab's free faces can set its gap. The melt's height is fixed by an assumed volume for each oxide, which the added thickness mostly repeats.", "note": "This is one small glass. Its step scatters from glass to glass by 0.6 to 1.2 V, depending on the layer, so only the mean of many is a prediction. A state's shares are as the DFT code divides it among the atoms, and another division would give other shares.", "zero_of_the_shifts": "The blank only adds HfO₂ to HfO₂, which should shift nothing, yet its vacuum step lies 0.26 ± 0.05 V from that of the stack with no layer, for an unknown cause. So the zero of these shifts is unsure by about that much, and those from the blank were mostly more negative than the measured ones.", "threshold_shift_of_all_cells_V": {"mean": -1.017, "standard_error": 0.071, "cells": 128, "mean_from_the_stack_with_no_layer": -0.752}, "r2SCAN": {"vacuum_step_hafnia_less_silica_eV": 1.408, "slab_gap_eV": 2.824, "highest_filled_state_shares": {"O": 0.94, "Si": 0.0, "Hf": 0.04, "Ba": 0.01, "La": 0.01}, "lowest_empty_state_shares": {"O": 0.7, "Si": 0.27, "Hf": 0.0, "Ba": 0.03, "La": 0.0}, "threshold_shift_V": -3.098, "largest_force_left_eV_per_angstrom": 0.109, "dopants": {"Ba": {"effective_coordination_number": 3.91, "oxygen_bond_angstrom": 2.589, "share_of_its_oxygens_on_Si": 0.5, "share_of_its_oxygens_on_Hf": 0.56}, "La": {"effective_coordination_number": 5.36, "oxygen_bond_angstrom": 2.426, "share_of_its_oxygens_on_Si": 0.17, "share_of_its_oxygens_on_Hf": 0.78}}, "Si_O_Si_bridges": 45, "oxygens_on_one_Si": 6, "O_O_bonds": 0}, "structure_from_the_learned_potentials": {"cell_angstrom": [10.5, 10.5, 30.0], "elements": "O O O O O O O O O Si O O Si Si O Si Si Si O O O O O O O Si O O O O O Si O O O O O O O O O O Si Si Si O Si O O O Si O O O Si Si O O Si Si Si O Si O Si Si O O Si O Si Si O Hf O O O O O O O Hf Hf O O O Hf Hf O Hf O O O Hf Hf O Hf O O O Hf O O O O O O Hf O O O O Hf O O Hf O Hf Hf O O O O Hf O Hf O O O O O Hf O Hf Hf O Hf Hf O Hf O Hf O O Ba La Ba O O Ba La Ba O O O O O La La O O O", "tags": "100100010010101110101101110110001101111000110010000000101110111110110000222121121221112121122211111112121211212221111122122112111222221221222122111111111111111111", "positions_angstrom": [[2.415, 2.316, 10.704], [7.977, 2.748, 7.121], [0.426, 9.484, 7.703], [2.769, 8.753, 13.067], [2.584, 2.646, 5.993], [4.185, 0.449, 6.454], [9.515, 9.741, 5.516], [1.541, 5.491, 10.078], [2.039, 4.202, 8.02], [7.746, 1.691, 8.316], [0.597, 10.113, 12.231], [6.371, 1.012, 7.86], [3.247, 1.764, 9.39], [0.568, 9.525, 6.077], [8.135, 5.927, 13.076], [5.081, 4.36, 9.491], [1.426, 6.454, 11.358], [9.56, 9.828, 8.491], [6.38, 10.206, 10.608], [1.297, 8.131, 5.579], [8.564, 6.022, 10.451], [4.379, 2.927, 9.012], [8.597, 4.931, 5.879], [9.252, 8.073, 12.117], [7.503, 2.094, 9.876], [2.576, 2.245, 12.385], [0.085, 3.268, 6.491], [8.895, 3.385, 13.424], [6.262, 4.087, 13.444], [8.351, 9.051, 7.735], [9.152, 0.88, 8.321], [5.559, 10.349, 7.112], [3.818, 3.16, 12.934], [1.042, 7.946, 10.871], [2.138, 6.81, 7.755], [3.97, 0.443, 9.948], [9.675, 9.567, 10.046], [8.4, 0.878, 12.016], [1.166, 2.642, 12.965], [9.245, 4.48, 8.463], [2.243, 1.184, 8.146], [7.773, 6.522, 7.83], [9.103, 6.469, 11.936], [3.861, 7.798, 12.283], [9.147, 3.828, 6.955], [1.614, 5.299, 5.696], [5.33, 3.357, 12.358], [8.038, 7.598, 5.494], [1.598, 0.23, 5.744], [6.657, 4.666, 9.09], [1.607, 3.85, 6.501], [4.051, 5.562, 9.013], [10.165, 6.702, 6.859], [6.602, 9.758, 5.973], [7.096, 1.077, 11.175], [1.216, 6.734, 6.42], [2.946, 0.724, 12.859], [4.999, 7.509, 13.332], [4.984, 9.686, 9.935], [2.69, 1.112, 6.576], [7.827, 4.482, 13.803], [2.886, 6.466, 12.049], [10.375, 8.973, 11.354], [4.348, 8.487, 10.855], [1.86, 10.061, 13.308], [8.066, 5.465, 9.011], [5.162, 4.345, 11.097], [5.125, 3.896, 16.38], [8.619, 6.443, 6.458], [5.19, 9.317, 8.344], [2.451, 5.576, 8.768], [8.099, 9.102, 6.124], [5.505, 4.05, 22.689], [4.035, 7.551, 24.076], [2.739, 2.304, 24.451], [4.055, 8.93, 19.506], [5.182, 9.3, 24.502], [6.769, 5.697, 20.779], [1.535, 5.86, 20.881], [8.034, 4.052, 22.499], [9.42, 9.994, 16.59], [6.621, 5.8, 22.98], [1.371, 2.304, 22.976], [9.473, 2.559, 20.473], [9.291, 5.87, 20.697], [2.461, 0.608, 18.178], [1.372, 9.302, 22.974], [0.209, 5.979, 19.249], [10.433, 2.3, 24.503], [2.413, 0.546, 20.216], [6.759, 7.409, 18.755], [2.74, 9.305, 24.449], [2.738, 5.807, 24.45], [4.035, 0.551, 24.079], [8.216, 4.081, 20.295], [1.775, 2.399, 20.771], [2.813, 4.214, 20.328], [3.806, 9.008, 16.353], [1.614, 4.447, 18.757], [4.299, 3.846, 19.064], [5.091, 8.638, 17.77], [2.785, 7.552, 22.492], [1.749, 9.267, 20.926], [5.18, 5.8, 24.502], [6.673, 9.157, 16.386], [7.989, 5.804, 24.456], [8.693, 2.167, 16.783], [6.036, 0.563, 20.198], [0.255, 4.053, 22.69], [9.37, 9.056, 20.803], [0.256, 7.553, 22.689], [10.433, 9.302, 24.502], [9.286, 7.552, 24.082], [6.931, 4.091, 18.557], [6.783, 2.315, 20.879], [5.521, 5.569, 19.086], [6.658, 9.287, 20.906], [7.654, 0.326, 17.161], [4.034, 4.05, 24.08], [8.035, 0.552, 22.497], [7.968, 0.528, 19.152], [7.991, 2.304, 24.457], [8.036, 7.551, 22.498], [7.032, 3.441, 16.651], [1.692, 7.42, 18.677], [6.622, 2.303, 22.982], [4.73, 6.604, 17.538], [9.52, 7.492, 18.606], [4.048, 5.978, 20.405], [2.785, 0.553, 22.493], [5.507, 0.553, 22.69], [9.288, 0.551, 24.08], [0.256, 0.552, 22.686], [1.37, 5.804, 22.976], [2.824, 7.624, 20.33], [5.182, 2.301, 24.506], [6.623, 9.302, 22.979], [9.302, 0.482, 20.638], [5.509, 7.551, 22.688], [9.285, 4.052, 24.083], [7.99, 9.305, 24.454], [8.138, 7.599, 20.306], [2.782, 4.053, 22.495], [10.432, 5.803, 24.504], [5.179, 9.981, 14.446], [1.057, 9.416, 17.461], [8.275, 7.258, 16.51], [1.283, 10.221, 14.767], [0.121, 5.849, 12.137], [3.969, 5.83, 15.317], [10.279, 1.699, 14.845], [9.982, 2.791, 11.105], [5.698, 0.185, 18.231], [0.355, 0.417, 19.398], [4.219, 1.343, 20.062], [5.892, 1.888, 11.968], [6.316, 1.566, 16.137], [4.143, 2.031, 17.556], [0.227, 2.612, 18.29], [7.781, 4.828, 15.392], [9.451, 4.541, 18.547], [1.202, 2.463, 16.204]]}, "structure_after_r2SCAN": {"cell_angstrom": [10.5, 10.5, 30.0], "elements": "O O O O O O O O O Si O O Si Si O Si Si Si O O O O O O O Si O O O O O Si O O O O O O O O O O Si Si Si O Si O O O Si O O O Si Si O O Si Si Si O Si O Si Si O O Si O Si Si O Hf O O O O O O O Hf Hf O O O Hf Hf O Hf O O O Hf Hf O Hf O O O Hf O O O O O O Hf O O O O Hf O O Hf O Hf Hf O O O O Hf O Hf O O O O O Hf O Hf Hf O Hf Hf O Hf O Hf O O Ba La Ba O O Ba La Ba O O O O O La La O O O", "tags": "100100010010101110101101110110001101111000110010000000101110111110110000222121121221112121122211111112121211212221111122122112111222221221222122111111111111111111", "positions_angstrom": [[2.411, 2.355, 10.678], [7.977, 2.748, 7.121], [0.426, 9.484, 7.703], [2.692, 8.808, 13.052], [2.584, 2.646, 5.993], [4.185, 0.449, 6.454], [9.515, 9.741, 5.516], [1.544, 5.535, 10.079], [2.039, 4.202, 8.02], [7.746, 1.691, 8.316], [0.577, 10.187, 12.195], [6.371, 1.012, 7.86], [3.246, 1.787, 9.391], [0.568, 9.525, 6.077], [8.037, 6.026, 12.961], [5.077, 4.362, 9.488], [1.433, 6.509, 11.359], [9.56, 9.828, 8.491], [6.376, 10.253, 10.591], [1.297, 8.131, 5.579], [8.609, 6.065, 10.404], [4.381, 2.936, 8.977], [8.597, 4.931, 5.879], [9.244, 8.131, 12.088], [7.481, 2.123, 9.856], [2.534, 2.302, 12.37], [0.085, 3.268, 6.491], [8.804, 3.508, 13.324], [6.21, 4.179, 13.434], [8.351, 9.051, 7.735], [9.152, 0.88, 8.321], [5.559, 10.349, 7.112], [3.792, 3.188, 12.916], [1.036, 7.99, 10.85], [2.138, 6.81, 7.755], [3.974, 0.469, 9.926], [9.676, 9.583, 10.034], [8.399, 0.918, 11.99], [1.123, 2.719, 12.92], [9.245, 4.48, 8.463], [2.243, 1.184, 8.146], [7.773, 6.522, 7.83], [9.097, 6.53, 11.906], [3.84, 7.888, 12.321], [9.147, 3.828, 6.955], [1.614, 5.299, 5.696], [5.303, 3.404, 12.371], [8.038, 7.598, 5.494], [1.598, 0.23, 5.744], [6.657, 4.666, 9.09], [1.607, 3.85, 6.501], [4.051, 5.562, 9.013], [10.165, 6.702, 6.859], [6.602, 9.758, 5.973], [7.084, 1.121, 11.175], [1.216, 6.734, 6.42], [2.901, 0.784, 12.839], [4.965, 7.654, 13.389], [4.982, 9.711, 9.941], [2.69, 1.112, 6.576], [7.766, 4.618, 13.759], [2.89, 6.534, 12.049], [10.379, 9.024, 11.348], [4.338, 8.536, 10.867], [1.816, 10.134, 13.304], [8.066, 5.465, 9.011], [5.14, 4.356, 11.083], [5.128, 4.176, 16.273], [8.619, 6.443, 6.458], [5.19, 9.317, 8.344], [2.451, 5.576, 8.768], [8.099, 9.102, 6.124], [5.454, 4.454, 22.654], [3.985, 7.955, 24.041], [2.689, 2.708, 24.416], [3.876, 9.316, 19.395], [5.131, 9.704, 24.467], [6.703, 6.076, 20.734], [1.453, 6.267, 20.827], [7.984, 4.456, 22.464], [9.382, 10.333, 16.503], [6.571, 6.204, 22.945], [1.32, 2.708, 22.941], [9.447, 2.956, 20.429], [9.231, 6.238, 20.676], [2.414, 1.129, 18.135], [1.322, 9.706, 22.939], [0.1, 6.356, 19.204], [10.383, 2.704, 24.468], [2.391, 0.943, 20.195], [6.645, 7.806, 18.754], [2.69, 9.709, 24.414], [2.688, 6.21, 24.415], [3.985, 0.954, 24.044], [8.156, 4.442, 20.269], [1.759, 2.799, 20.709], [2.732, 4.631, 20.281], [3.725, 9.476, 16.376], [1.544, 4.855, 18.691], [4.227, 4.234, 19.043], [5.037, 8.99, 17.773], [2.735, 7.956, 22.457], [1.674, 9.679, 20.894], [5.13, 6.204, 24.467], [6.627, 9.462, 16.368], [7.939, 6.207, 24.42], [8.658, 2.463, 16.767], [6.067, 0.95, 20.212], [0.204, 4.457, 22.655], [9.3, 9.443, 20.792], [0.206, 7.957, 22.654], [10.383, 9.706, 24.467], [9.236, 7.956, 24.047], [6.842, 4.444, 18.508], [6.752, 2.748, 20.836], [5.457, 5.948, 19.073], [6.585, 9.646, 20.869], [7.641, 0.623, 17.178], [3.984, 4.454, 24.045], [7.985, 0.956, 22.462], [7.974, 0.914, 19.158], [7.941, 2.708, 24.422], [7.986, 7.955, 22.462], [7.022, 3.74, 16.644], [1.567, 7.814, 18.608], [6.572, 2.706, 22.947], [4.72, 6.953, 17.442], [9.377, 7.85, 18.592], [3.957, 6.406, 20.315], [2.734, 0.956, 22.458], [5.457, 0.956, 22.654], [9.237, 0.955, 24.045], [0.206, 0.956, 22.65], [1.32, 6.208, 22.941], [2.689, 8.02, 20.294], [5.131, 2.705, 24.471], [6.573, 9.706, 22.944], [9.34, 0.863, 20.63], [5.459, 7.955, 22.653], [9.235, 4.455, 24.048], [7.94, 9.708, 24.419], [8.067, 7.987, 20.296], [2.732, 4.456, 22.46], [10.382, 6.206, 24.469], [5.162, 10.263, 14.49], [1.165, 9.832, 17.346], [8.175, 7.514, 16.542], [1.206, 10.294, 14.742], [0.118, 5.92, 12.144], [3.845, 6.044, 15.376], [10.097, 1.785, 14.838], [9.948, 2.866, 11.119], [5.723, 0.476, 18.251], [0.348, 0.797, 19.35], [4.23, 1.66, 20.024], [5.893, 1.942, 11.97], [6.314, 1.844, 16.124], [4.208, 2.342, 17.603], [0.203, 2.977, 18.235], [7.803, 5.034, 15.318], [9.354, 4.927, 18.463], [1.023, 2.6, 16.098]]}, "run_times": ["melt and quench of 2 cells with the learned potential PET-MAD, 64 runs (162 atoms): 1,986 to 5,332 s each on 4 vCPUs (AMD EPYC, Intel Xeon).", "r²SCAN relaxation, 128 runs (162 atoms): 138 to 1,000 s each on 16 vCPUs (AMD EPYC, Intel Xeon).", "HSE06 single point, 4 runs (162 atoms): 457 to 751 s each on 16 vCPUs (AMD EPYC)."]}